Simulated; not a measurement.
{"formula": "Na3Y2NpS6", "space_group": "C2/m", "property": "magnetic ground state among collinear orders", "method": {"name": "r²SCAN", "program": "dft", "known_error": "On compounds of Ce, Yb and the actinides in our tests, it told rightly whether a magnet has a net moment or is an antiferromagnet in 29 of 41, and gave moments to 30 of 43 that have no magnetic order."}, "notes": ["The moments are spins alone, and a site's is that within a sphere whose radius is about 0.4 of its atom's shortest bond.", "The values with spin–orbit coupling rest on a further run, with no atom moved and the spins started along c. All the others leave it out. A small change in an actinide's spin doesn't show that the coupling matters little.", "A partly filled 5f shell has several states in r²SCAN, and a calculation can end in one that is up to 0.1 eV per atom above the lowest, with another gap and another ranking of the magnetic orders.", "The moments on neptunium are the spins alone, without the orbital moment, which opposes the spin and is usually as large or larger. The real moments on neptunium, and their order, may be quite different, or they may vanish.", "r²SCAN puts the filled 5f levels of neptunium too high and the empty ones too low, so the real gap may be much wider than r²SCAN's.", "With spin–orbit coupling a gap in r²SCAN is usually too narrow, so it needn't be nearer the real one than the gap without."], "caution": "Some of these results are doubtful; see the notes after them.", "values": {"magnetic_order": "antiferromagnetic", "kind_of_order_is_decided_in_this_method": true, "net_moment_μB_per_formula_unit": 0.0, "site_moments_μB": {"Np": [3.64, -3.64]}, "with_spin_orbit": {"sizes_of_spin_moments_μB": {"Np": 3.47}}, "without_it_on_the_same_k_points": {"sizes_of_spin_moments_μB": {"Np": 3.64}}, "list_of_orders": [{"order": "the ground state's order (spins opposed in 1/3 of the Np–Np pairs at 6.96 Å and all at 7.02 Å)", "energy_meV_per_magnetic_atom": -3.3}, {"order": "spins opposed in 2/3 of the Np–Np pairs at 6.96 Å and all at 7.02 Å", "energy_meV_per_magnetic_atom": -1.0}, {"order": "spins opposed in 2/3 of the Np–Np pairs at 6.96 Å and none at 7.02 Å", "energy_meV_per_magnetic_atom": -0.7}, {"order": "parallel spins", "energy_meV_per_magnetic_atom": 0}]}, "structure": {"cell": {"a": 6.965, "b": 12.051, "c": 7.017, "beta": 109.26}, "sites": [["Na", "2a", 0, 0, 0], ["Na", "4g", 0, 0.3329, 0], ["Y", "4h", 0, 0.1661, 0.5], ["Np", "2d", 0, 0.5, 0.5], ["S", "4i", 0.237, 0, 0.7309], ["S", "8j", 0.2469, 0.3302, 0.7297]], "relaxed_in": "r²SCAN", "starting_structure": "a calculated one from the Alexandria database"}, "ground_state": {"method": "r²SCAN", "program": "dft", "energy_above_hull_meV_per_atom": 2}, "notes_on_the_results": {"notes": ["By their coarse meshes of k-points, the list's energies can be several meV off.", "Spins are opposed in 1/3 of the Np–Np pairs at 6.96 Å and in all at 7.02 Å. The spins form (1 1 −2) layers 3.3 Å apart, two up and two down. With its spins parallel, the net moment is 4.00 μB per formula unit, which counts the spin outside the spheres too.", "This is the lowest state found from seven collinear starts. The list's distances and energies, per Np, are from rougher runs with fewer k-points, on the structure relaxed from parallel spins. With the full k-points, and relaxed only where that promised a gain, this state lies 1.9 meV per Np below parallel spins. Relaxing this order promised next to no gain, so its structure is the one to which the parallel start relaxed. The list leaves out further states, from +3.1 up.", "The ground state's band edges weren't searched for again with spin–orbit coupling, so its gap with that may be too wide."]}}